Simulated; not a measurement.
{"formula": "Mn3Al2Si3O12", "space_group": "Ia-3d", "property": "the elastic constants, and the bulk, shear and Young's moduli", "method": {"name": "small strains, starting from the crystal as relaxed in r²SCAN+rVV10", "program": "our DFT code", "run_in": "r²SCAN+rVV10", "as_run": ["Our DFT code strained the relaxed crystal, in r²SCAN+rVV10."], "in_general": "The cell is strained slightly along each independent direction, its atoms are relaxed, and the elastic constants are read from the stresses, in the ground state's own method and magnetic order. The moduli are Hill's means for a dense polycrystal at 0 K. They say how a perfect crystal gives at first, and nothing of when it yields or breaks. Our DFT code, VASP or ABINIT gives the forces and stresses, and our own scripts fit the constants to them. Outside our DFT code they also relax the atoms, and they correct VASP's stress for its cutoff."}, "notes": ["Our DFT code strained the relaxed crystal, in r²SCAN+rVV10."], "structure": {"cell": {"a": 11.58}, "sites": [["Mn", "24c", 0.125, 0, 0.25], ["Al", "16a", 0, 0, 0], ["Si", "24d", 0.375, 0, 0.25], ["O", "96h", 0.035, 0.0483, 0.6522]], "relaxed_in": "r²SCAN+rVV10", "starting_structure": "a measured one from the Crystallography Open Database"}, "values": {"bulk_modulus_in_GPa": 183, "shear_modulus_in_GPa": 95, "Young's_modulus_in_GPa": 243}, "notes_on_the_results": {"notes": ["Elastic constants in GPa (atoms relaxed under strains of about 1%, averaged over magnetic domains): C₁₁ = 315, C₁₂ = 117, C₄₄ = 92.8.", "A polycrystal, by Hill's mean: bulk modulus 183 GPa, shear modulus 95.2 GPa, Young's modulus 243 GPa, Poisson's ratio 0.28."]}, "run_times": {"this_calculation": ["Our DFT code, r²SCAN+rVV10 relaxation in a fixed cell for the elastic constants, 5 runs (80 atoms, 3×3×3 k-mesh, spin-polarised): from 90 s (4 steps) to 5.2 min (5 steps) on 16 vCPUs, summing to 16 min."]}}